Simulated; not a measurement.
{"formula": "LaSb3O9", "space_group": "Cmcm", "property": "electric field gradients and quadrupole couplings", "method": {"name": "r²SCAN", "program": "dft", "known_error": "In our tests on 74 crystals, 83 quadrupole couplings of various elements lay typically 10% from the measured ones, and within 25% four times in five, though small ones can be far off."}, "notes": ["The gradients are for atoms at rest. Vzz is the tensor's principal value of largest size. A coupling is the size of eQVzz/h, for the isotope's tabulated quadrupole moment Q (Stone, IAEA, INDC(NDS)-0833, 2021). A site's number counts its element's sites in the structure's order.", "Spin–orbit coupling is left out, which can move the gradients at and beside Sb. In our tests it moved some heavy elements' by next to nothing, and Bi's in Bi₂Se₃ by over half.", "The remaining notes are on the crystal's structure and ground state.", "The gap in r²SCAN is typically 20 to 30% too narrow, by our tests."], "caution": "Some of these results are doubtful; see the notes after them.", "structure": {"cell": {"a": 6.556, "b": 8.894, "c": 11.816}, "sites": [["La", "4c", 0, 0.2552, 0.25], ["Sb", "4a", 0, 0, 0], ["Sb", "8f", 0, 0.3783, 0.5917], ["O", "4c", 0, 0.5607, 0.25], ["O", "8f", 0, 0.1638, 0.6151], ["O", "8f", 0, 0.3961, 0.074], ["O", "16h", 0.196, 0.112, 0.0984]], "relaxed_in": "r²SCAN", "starting_structure": "a measured one from the Crystallography Open Database"}, "values": {"sites": {"La": {"Vzz_1e21_V_per_m2": -32.9, "asymmetry": 0.79, "isotope": "139La", "quadrupole_coupling_size_MHz": 164, "highest_NQR_line_MHz": 32.8}, "Sb1": {"Vzz_1e21_V_per_m2": -3.13, "asymmetry": 0.93, "Vzz_axis": "at 39° to its shortest bond (to O)", "isotope": "121Sb", "quadrupole_coupling_size_MHz": 41.1, "highest_NQR_line_MHz": 11.0}, "Sb2": {"Vzz_1e21_V_per_m2": 4.01, "asymmetry": 0.9, "Vzz_axis": "along a (towards a neighbouring O)", "isotope": "121Sb", "quadrupole_coupling_size_MHz": 52.7, "highest_NQR_line_MHz": 14.2}, "O1": {"Vzz_1e21_V_per_m2": 10.6, "asymmetry": 0.77, "isotope": "17O", "quadrupole_coupling_size_MHz": 6.59, "highest_NQR_line_MHz": 1.81}, "O2": {"Vzz_1e21_V_per_m2": 12.1, "asymmetry": 0.63, "isotope": "17O", "quadrupole_coupling_size_MHz": 7.51, "highest_NQR_line_MHz": 2.11}, "O3": {"Vzz_1e21_V_per_m2": -8.77, "asymmetry": 0.74, "isotope": "17O", "quadrupole_coupling_size_MHz": 5.43, "highest_NQR_line_MHz": 1.5}, "O4": {"Vzz_1e21_V_per_m2": 10.5, "asymmetry": 0.96, "isotope": "17O", "quadrupole_coupling_size_MHz": 6.51, "highest_NQR_line_MHz": 1.73}}}, "ground_state": {"method": "r²SCAN", "program": "dft", "energy_above_hull_meV_per_atom": 0, "magnetic_order": "none"}, "notes_on_the_results": {"notes": ["By Löwdin's projections, Sb1's p orbital along the axis of Vzz holds 0.59 electrons, and the two across it 0.57 each on average; Sb2's p orbital along the axis of Vzz holds 0.60 electrons, and the two across it 0.58 each on average. These counts move charge from anions to cations, so they compare only between sites with like neighbours, and to about 0.03 electron. In our tests an imbalance of under 0.2 electron followed the gradient poorly.", "Where the asymmetry is near 1, Vzz's sign and axis say little.", "The remaining notes are on the crystal's structure and ground state.", "The crystal's relaxation began in space group P2_1/m with 26 atoms in the primitive cell, and ended within 0.03 Å of the higher symmetry of space group Cmcm."]}, "run_times": {"this_property": ["r²SCAN single point with electric field gradients (26 atoms, 120 k-points): 12 s on 16 vCPUs (AMD EPYC).", "r²SCAN single point (26 atoms, 120 k-points): 16 s on 16 vCPUs (AMD EPYC).", "Together these used 7.5 vCPU-minutes."]}}